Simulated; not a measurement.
{"film": "amorphous In–Sn oxide (In:Sn = 9:1)", "defect": "one added H", "series": "Added H atoms in amorphous In–Sn oxide (In:Sn = 9:1), from site to site", "method": "Plane-wave PAW DFT in our DFT code, at the one k-point (¼, ¼, ¼) and at the film's own fixed lattice. r²SCAN found the structures, with the middle of a smooth cutoff at 330 eV in the searches and then at 540 eV. HSE06, DD-PBE0 and HISS are single points at those structures, at 510 eV. DD-PBE0 has 1/ε∞ = 0.242 of exact exchange, by the film's calculated ε∞, and HISS is a double range-separated hybrid. An even number of electrons was relaxed without spin, and then tested for a lower magnetic state in r²SCAN, but in the hybrids only at saddles with a narrow gap. \"HSE06, relaxed\" is no single point, but has each structure converged again in HSE06. At each charge DFT relaxed starting structures about the site, and for a full shell that stayed there a learned potential proposed more. The lowest form at the site was taken, which needn't be the lowest in the cell. Where hops were searched, it then settled, step by step, into any lower minimum that it reaches with its electrons kept, either over less than 0.2 eV or, if that minimum is no hop away, by a way no higher than its lowest hop. Values are for the settled form unless they say otherwise. H was searched throughout one sphere, of radius 3.5 Å about an O, so its forms lie at different places. At +1 it's a hydroxyl. At −1 it was searched as H⁻ on metal, and separately as a hydroxyl beside two electrons that metals trap within 4.2 Å of the H, and a level takes the lower of those in each method unless it says otherwise. That second search mostly began by drawing two metals together as the O between them made way, or by making room for a lone pair on any Sn, Sb or Ge. It had no learned potential, hops or settling, so how fast its form arises is unknown, and charge 0 wasn't started from it. A hop moves an O or H by over 1.5 Å to another site, or changes what an H is bonded to. It keeps any trapped electrons at every minimum and saddle on its way, and in r²SCAN has a barrier back of at least 0.15 eV. Its barrier is r²SCAN's highest saddle over the start, with no zero-point energy or correction for images. Where it has several, those within 0.1 eV of that one were tested too, and some lower ones, as where its prefactor is large. Its rate adds the waiting time over any of them that lengthens the wait by a quarter or more in some method. An untested one may still be the slowest. A rate is along that one way, and counts no time in any minimum but the start. A hop's end may fall further. A single hop may be undone, so these aren't the activation energies of diffusion. Climbing-image nudged elastic bands (NEBs) ran towards the likeliest neighbouring minima. A saddle was sought at each hump, and any that converged was relaxed down both sides, until saddles, or NEBs with no hump, joined the two ends, or a few rounds had run. The lowest hops found are given, with each sort of end in turn. Rates are from harmonic transition-state theory with quantum modes and no thermal expansion, times Skodje and Truhlar's tunnelling factor for a parabolic barrier. A prefactor is one saddle's rate divided by exp(−barrier/kT), so it includes the zero-point energy, which the barrier leaves out. Every method's rate has r²SCAN's prefactor, in which any other mode within 15 cm⁻¹ of zero counts as 15. The modes are the whole cell's, at the lower cutoff. Structures and charges are r²SCAN's. A metal counts as bonded to O and to H within 2.65 and 2.45 Å for In and 2.6 and 2.35 Å for Sn. A bond to O is broken or made if it passes that by 0.15 Å on both sides. Coordinates are in Å from the O, the vacant site, the H or the middle of two H.", "film's_making": "The film is modelled by 6 cubic and periodic cells of 153 atoms, with no surface and no hydrogen of their own. They're fully oxidised (In at +3, Sn at +4), so no cation dopes them, and they have no carriers. A learned potential cooled each from a melt, at 30 K/ps from 1,900 to 700 K, at no pressure. Its cations began mixed at random, and cells so small can't show whether they would separate. 6 more of this film's cells were dropped for beginning to crystallise. r²SCAN relaxed the cells to zero pressure, though a cube keeps a shear stress, mostly of 1 to 2 GPa, and aged them: it put a vacancy (neutral, and +2) or a proton at each O, or a hydride beside each metal atom, relaxed, undid that and relaxed again, and kept forms that were over 0.04 eV lower with no O–O or metal–metal bond. A wider search can still find lower ones. A sputtered or ALD film isn't made so, and its structure may differ.", "known_errors": "A random sample of defects was repeated, across some tens of amorphous oxides of In or Sn with various other cations. At the same structures, 55 r²SCAN barriers differed in VASP by 0.04 eV (root mean square; 5% of their mean). Against the RPA at the same structures, 227 barriers differed by 14% of their mean in r²SCAN, 8% in HSE06, 7% in DD-PBE0 and 18% in HISS (root mean squares). On average r²SCAN's were 7% lower, and HISS's 7% higher. The following tests are of the same methods in amorphous In–Ga–Zn oxides, and not in this film. At 34 sites r²SCAN's search was repeated with twice the effort and another seed. Of their 50 lowest barriers, 37 stayed within 0.05 eV. The rest moved by a median of 24%, and three several-fold, mostly as the defect began in another form. At the full cutoff and with opposite finite differences, 12 hops' r²SCAN prefactors moved by 0.08 of a decade (root mean square; 20%), but the harmonic approximation itself wasn't tested. Converged again in cells eight times as large, in r²SCAN at the lower cutoff, 61 barriers moved by 0.10 eV (root mean square; 12% of their mean), and most where the defect rearranges the film widely. Nine more had saddles whose filled level lay over r²SCAN's conduction edge or within 0.3 eV of it, and at least four of those ionised. Even with their electrons kept at the defect, the nine fell by 25% on average (17% in HSE06 at those structures), and two by over 75%. ", "lab_check": "Nothing that this method gives for defects in this film has been checked against measurements. Against six measured amorphous oxides with Sn or Mg, HSE06's gaps were on average 31% too narrow, and HISS's and DD-PBE0's 12 and 15% off (root mean squares). What follows is of the same method in oxides of In, Ga and Zn alone. We found no measurement of single hops in a film, or of H⁻'s, so only H⁺'s long-range diffusion was tested. For H⁺ in crystalline In₂O₃, HSE06's diffusivity at 450 °C was 6 times the measured one, within our bar of 30 times, but its activation energy was 44% (0.21 eV) too high, which misses our bar of 25%. In amorphous InGaZnO₄, HSE06's diffusivity (a geometric mean of eight cells) was off from four measured ones by a factor of 12 (from the logarithms' root mean square), within the bar of 30, being about 12 times too low at 100 °C and 19 times too high at 400. Its activation energy was 54% (0.44 eV) over the slope through those four, which misses the bar of 25%, and the other methods' were 46 to 68% over. The search was widened after the first comparison, in which HSE06 had a factor of 14 and 61%. The four are from one study, by way of a later paper's figure, of films rich in H whose ratio we took to be 1:1:1, and don't lie on one line: deuterium's slope up to 200 °C is 0.89 eV, and H's from 300 °C is 1.29. In crystalline ZnO, where we set no bar as measured slopes disagree, HSE06's diffusivity at 300 °C was about 85 times two measured ones, which traps may lower. Models of films' anneals and transistors' drift that were built on like calculations have missed their tests against measurements.", "cell": {"atoms": "In54 Sn6 O93", "side_Å": 12.59, "film's_density_g/cm³": 6.94}, "site": "cell 2, site 64, an O that was chosen at random, apart from its cell's others", "charges": [{"charge": "+1", "start": {"hydrogen_is": "a hydroxyl", "hydrogen": [{"nearest_O_Å": 0.985, "next_O_Å": 1.95, "between_those_O_Å": 2.87, "nearest_O's_metals": "In at 2.17 Å (6 O), In at 2.23 Å (6 O), In at 2.28 Å (6 O)", "Bader_charge_e": 0.6}]}, "search": "33 relaxations at neighbouring places, 53 NEBs and 60 saddles", "hops": [{"hop": "the proton moves to another O", "saddles_on_the_way": 3, "at_the_highest": "H turns on its O", "H_moves_Å": [2.9], "film's_change": {"furthest_move": "O by 0.55 Å", "move_over_0.5_Å": "1 O"}, "saddle": {"its_unstable_mode_moves_most": "H", "hydrogen": [{"nearest_O_Å": 0.967, "next_O_Å": 1.97, "between_those_O_Å": 2.63, "nearest_O's_metals": "In at 2.09 Å (6 O), In at 2.11 Å (6 O)", "Bader_charge_e": 0.57}], "atoms_within_3.5_Å_of_the_moving_H_xyz": "H 0.00 0.00 0.00; O -0.74 0.47 -0.42; O -0.20 -1.59 1.14; In -1.15 1.60 1.31; In 0.58 -2.30 -0.60; In -0.47 0.69 -2.48; O 1.02 2.18 1.04; O 2.70 0.12 -0.48; O 0.90 -1.41 -2.44; O -0.36 0.57 3.00; O -2.21 -2.04 -0.81; O 1.40 1.69 -2.31; In -2.32 -1.92 1.27; O -2.82 0.27 1.91; In 2.58 2.20 -0.49", "imaginary_wavenumber_cm⁻¹": 337}, "end": {"hydrogen_is": "a hydroxyl", "hydrogen": [{"nearest_O_Å": 1.065, "next_O_Å": 1.42, "between_those_O_Å": 2.49, "nearest_O's_metals": "In at 2.17 Å (7 O), In at 2.19 Å (6 O), In at 2.24 Å (6 O)", "Bader_charge_e": 0.61}]}, "end_over_the_start_eV": {"r²SCAN": 0.18, "HSE06": 0.19, "DD-PBE0": 0.19, "HISS": 0.22, "HSE06, relaxed": 0.2}, "barrier_eV": {"r²SCAN": 0.41, "HSE06": 0.38, "DD-PBE0": 0.38, "HISS": 0.39, "HSE06, relaxed": 0.38}, "barrier's_range_across_methods": {"eV": 0.03, "percent_of_their_mean": 9}, "zero-point_change_eV": -0.02, "other_saddles_that_slow_it": [{"over_r²SCAN's_highest_eV": {"r²SCAN": -0.18, "HSE06": -0.17, "DD-PBE0": -0.17, "HISS": -0.16}, "imaginary_wavenumber_cm⁻¹": 267, "zero-point_change_eV": -0.04, "prefactor_THz": {"100 °C": 21.0, "250 °C": 19.0, "400 °C": 19.0}}], "rates": {"100 °C": {"prefactor_THz": 110.0, "log10_of_the_rate_per_second": {"r²SCAN": 8.5, "HSE06": 8.9, "DD-PBE0": 8.9, "HISS": 8.8, "HSE06, relaxed": 8.9}, "range_in_decades": 0.5, "H's_rate_over_D's": 1.3}, "250 °C": {"prefactor_THz": 110.0, "log10_of_the_rate_per_second": {"r²SCAN": 10.0, "HSE06": 10.3, "DD-PBE0": 10.3, "HISS": 10.3, "HSE06, relaxed": 10.3}, "range_in_decades": 0.3, "H's_rate_over_D's": 1.3}, "400 °C": {"prefactor_THz": 120.0, "log10_of_the_rate_per_second": {"r²SCAN": 10.9, "HSE06": 11.1, "DD-PBE0": 11.1, "HISS": 11.0, "HSE06, relaxed": 11.1}, "range_in_decades": 0.2, "H's_rate_over_D's": 1.3}}, "notes": ["Its rates, and H's over D's (in r²SCAN), count the other saddle given too, while the barrier and the prefactor beside them are those of r²SCAN's highest alone. A height over it is from single points at both saddles, as the search left them, with spin tested only at a narrow gap. Relaxed HSE06 takes HSE06's."]}, {"hop": "the proton moves to another O", "saddles_on_the_way": 1, "H_moves_Å": [0.8], "film's_change": {"furthest_move": "O by 0.92 Å", "move_over_0.5_Å": "3 O", "bonds_broken": "4 In–O", "bonds_made": "2 In–O"}, "saddle": {"its_unstable_mode_moves_most": "H", "hydrogen": [{"nearest_O_Å": 1.094, "next_O_Å": 1.38, "between_those_O_Å": 2.44, "nearest_O's_metals": "In at 2.15 Å (5 O), In at 2.20 Å (6 O), In at 2.27 Å (5 O)", "Bader_charge_e": 0.61}], "atoms_within_3.5_Å_of_the_moving_H_xyz": "H 0.00 0.00 0.00; O -0.86 -0.57 -0.36; O 0.74 0.93 0.70; In -1.88 0.62 1.12; In 2.14 1.39 -0.73; O 0.80 0.91 -2.43; In -1.09 -0.10 -2.50; In -0.28 -2.75 -0.57; O -0.94 -0.36 2.77; O 2.82 -0.64 -0.86; In 0.89 0.69 2.84; O 0.26 -2.09 -2.52; O -1.16 2.20 2.38", "imaginary_wavenumber_cm⁻¹": 102}, "end": {"hydrogen_is": "a hydroxyl", "hydrogen": [{"nearest_O_Å": 1.002, "next_O_Å": 1.63, "between_those_O_Å": 2.61, "nearest_O's_metals": "In at 2.08 Å (5 O), In at 2.22 Å (6 O)", "Bader_charge_e": 0.61}]}, "end_over_the_start_eV": {"r²SCAN": 0.21, "HSE06": 0.17, "DD-PBE0": 0.17, "HISS": 0.15, "HSE06, relaxed": 0.2}, "barrier_eV": {"r²SCAN": 0.44, "HSE06": 0.43, "DD-PBE0": 0.43, "HISS": 0.45, "HSE06, relaxed": 0.45}, "barrier's_range_across_methods": {"eV": 0.03, "percent_of_their_mean": 6}, "zero-point_change_eV": -0.08, "rates": {"100 °C": {"prefactor_THz": 21.0, "log10_of_the_rate_per_second": {"r²SCAN": 7.4, "HSE06": 7.5, "DD-PBE0": 7.5, "HISS": 7.2, "HSE06, relaxed": 7.2}, "range_in_decades": 0.4, "H's_rate_over_D's": 2.0}, "250 °C": {"prefactor_THz": 11.0, "log10_of_the_rate_per_second": {"r²SCAN": 8.8, "HSE06": 8.9, "DD-PBE0": 8.9, "HISS": 8.7, "HSE06, relaxed": 8.7}, "range_in_decades": 0.3, "H's_rate_over_D's": 1.7}, "400 °C": {"prefactor_THz": 7.5, "log10_of_the_rate_per_second": {"r²SCAN": 9.6, "HSE06": 9.7, "DD-PBE0": 9.6, "HISS": 9.5, "HSE06, relaxed": 9.5}, "range_in_decades": 0.2, "H's_rate_over_D's": 1.5}}}, {"hop": "the proton moves to another O", "saddles_on_the_way": 1, "H_moves_Å": [1.83], "film's_change": {"furthest_move": "In by 0.53 Å", "move_over_0.5_Å": "1 In", "bonds_broken": "1 In–O"}, "saddle": {"its_unstable_mode_moves_most": "H", "hydrogen": [{"nearest_O_Å": 1.196, "next_O_Å": 1.28, "between_those_O_Å": 2.4, "nearest_O's_metals": "In at 2.10 Å (6 O), In at 2.21 Å (6 O), In at 2.21 Å (5 O)", "Bader_charge_e": 0.59}], "atoms_within_3.5_Å_of_the_moving_H_xyz": "H 0.00 0.00 0.00; O -0.90 -0.63 0.47; O 0.59 0.61 -0.96; In -1.32 -0.19 -1.64; O 0.41 1.42 1.94; In 2.02 1.51 0.51; In -1.75 0.58 1.97; O 0.17 -2.18 -1.61; O 2.67 -0.52 0.29; In -0.36 -2.77 0.37; In 1.98 -0.98 -1.75", "imaginary_wavenumber_cm⁻¹": 1028}, "end": {"hydrogen_is": "a hydroxyl", "hydrogen": [{"nearest_O_Å": 0.973, "next_O_Å": 2.38, "between_those_O_Å": 3.33, "nearest_O's_metals": "In at 2.18 Å (6 O), In at 2.46 Å (6 O), In at 2.47 Å (6 O)", "Bader_charge_e": 0.55}]}, "end_over_the_start_eV": {"r²SCAN": 0.14, "HSE06": 0.16, "DD-PBE0": 0.16, "HISS": 0.15, "HSE06, relaxed": 0.16}, "barrier_eV": {"r²SCAN": 0.54, "HSE06": 0.57, "DD-PBE0": 0.58, "HISS": 0.66, "HSE06, relaxed": 0.58}, "barrier's_range_across_methods": {"eV": 0.12, "percent_of_their_mean": 20}, "zero-point_change_eV": -0.12, "rates": {"100 °C": {"prefactor_THz": 170.0, "log10_of_the_rate_per_second": {"r²SCAN": 6.9, "HSE06": 6.5, "DD-PBE0": 6.5, "HISS": 5.4, "HSE06, relaxed": 6.4}, "range_in_decades": 1.6, "H's_rate_over_D's": 5.0}, "250 °C": {"prefactor_THz": 45.0, "log10_of_the_rate_per_second": {"r²SCAN": 8.4, "HSE06": 8.2, "DD-PBE0": 8.1, "HISS": 7.3, "HSE06, relaxed": 8.0}, "range_in_decades": 1.1, "H's_rate_over_D's": 3.0}, "400 °C": {"prefactor_THz": 24.0, "log10_of_the_rate_per_second": {"r²SCAN": 9.3, "HSE06": 9.1, "DD-PBE0": 9.1, "HISS": 8.5, "HSE06, relaxed": 9.0}, "range_in_decades": 0.9, "H's_rate_over_D's": 2.4}}}]}, {"charge": "−1", "start": {"hydrogen_is": "H on metal", "hydrogen": [{"nearest_O_Å": 2.297, "its_metals": "In at 1.74 Å (4 O), In at 1.89 Å (5 O)", "Bader_charge_e": -0.43}]}, "search": "43 relaxations at neighbouring places, 16 NEBs and 25 saddles", "ionising": "It can give electrons to the conduction band, as it becomes a hydroxyl. In r²SCAN the lowest such way found has its top 0.92 eV over the start. That is only an upper bound, and has no rate, since the band lies well over its true edge at this k-point.", "hops": [{"hop": "H moves among the metals", "saddles_on_the_way": 1, "H_moves_Å": [2.22], "film's_change": {"furthest_move": "O by 2.22 Å", "move_over_0.5_Å": "4 O and 1 In", "bonds_broken": "2 In–O", "bonds_made": "2 In–O"}, "saddle": {"its_unstable_mode_moves_most": "O", "hydrogen": [{"nearest_O_Å": 2.42, "its_metals": "In at 1.86 Å (5 O), In at 1.95 Å (4 O), In at 2.37 Å (5 O)", "Bader_charge_e": -0.45}], "moving_O's_metals": "In at 2.04 Å (5 O), In at 2.12 Å (6 O), In at 2.28 Å (6 O)", "atoms_within_3.5_Å_of_the_moving_O_xyz": "O 0.00 0.00 0.00; In 0.61 1.28 1.47; In -0.29 0.50 -2.04; In 0.51 -2.11 -0.72; O 1.66 -0.75 -2.02; O -2.20 1.31 -1.26; O -0.86 -1.59 -2.22; O 0.95 -0.49 2.73; H 2.46 1.04 1.36; O 2.46 -1.87 0.26; O -0.24 3.15 0.32; In -3.20 -0.08 0.10; O -2.49 -2.01 0.03; In 3.15 -0.11 -0.59; O 0.22 -3.03 1.23; O 0.64 2.37 -2.25", "imaginary_wavenumber_cm⁻¹": 51}, "end": {"hydrogen_is": "H on metal", "hydrogen": [{"nearest_O_Å": 2.483, "its_metals": "In at 1.80 Å (4 O), In at 1.97 Å (5 O)", "Bader_charge_e": -0.46}]}, "end_over_the_start_eV": {"r²SCAN": 0.54, "HSE06": 0.75, "DD-PBE0": 0.74, "HISS": 1.07, "HSE06, relaxed": 0.72}, "barrier_eV": {"r²SCAN": 0.87, "HSE06": 1.0, "DD-PBE0": 1.0, "HISS": 1.23, "HSE06, relaxed": 0.98}, "barrier's_range_across_methods": {"eV": 0.36, "percent_of_their_mean": 35}, "zero-point_change_eV": -0.07, "rates": {"100 °C": {"prefactor_THz": 59.0, "log10_of_the_rate_per_second": {"r²SCAN": 2.0, "HSE06": 0.2, "DD-PBE0": 0.3, "HISS": -2.9, "HSE06, relaxed": 0.5}, "range_in_decades": 4.8, "H's_rate_over_D's": 1.3}, "250 °C": {"prefactor_THz": 40.0, "log10_of_the_rate_per_second": {"r²SCAN": 5.2, "HSE06": 3.9, "DD-PBE0": 4.0, "HISS": 1.7, "HSE06, relaxed": 4.1}, "range_in_decades": 3.5, "H's_rate_over_D's": 1.2}, "400 °C": {"prefactor_THz": 33.0, "log10_of_the_rate_per_second": {"r²SCAN": 7.0, "HSE06": 6.0, "DD-PBE0": 6.1, "HISS": 4.3, "HSE06, relaxed": 6.1}, "range_in_decades": 2.7, "H's_rate_over_D's": 1.1}}}, {"hop": "H moves among the metals", "saddles_on_the_way": 5, "at_the_highest": "a rearrangement on the way", "H_moves_Å": [3.35], "film's_change": {"furthest_move": "O by 1.94 Å", "move_over_0.5_Å": "12 O and 6 In", "bonds_broken": "12 In–O", "bonds_made": "16 In–O"}, "saddle": {"its_unstable_mode_moves_most": "O", "hydrogen": [{"nearest_O_Å": 2.332, "its_metals": "In at 1.80 Å (5 O), In at 2.00 Å (6 O)", "Bader_charge_e": -0.41}], "moving_O's_metals": "Sn at 1.95 Å (6 O), In at 2.15 Å (5 O)", "atoms_within_3.5_Å_of_the_moving_O_xyz": "O 0.00 0.00 0.00; Sn 0.66 -1.82 -0.17; In -1.03 1.60 -1.01; H 0.71 1.83 1.26; In 2.24 1.50 0.37; O 0.37 -2.11 1.85; O -1.90 1.94 0.81; O 0.84 2.09 -1.75; In -2.19 0.16 1.96; O 1.05 -1.64 -2.21; O -2.07 0.25 -2.23; O -1.21 -2.66 -1.08; O 2.76 -1.72 0.20; In 1.64 0.33 -2.82; O 2.39 0.23 2.24", "imaginary_wavenumber_cm⁻¹": 140}, "end": {"hydrogen_is": "H on metal", "hydrogen": [{"nearest_O_Å": 2.234, "its_metals": "In at 1.74 Å (6 O), In at 1.96 Å (5 O)", "Bader_charge_e": -0.4}]}, "end_over_the_start_eV": {"r²SCAN": 0.39, "HSE06": 0.64, "DD-PBE0": 0.61, "HISS": 1.06, "HSE06, relaxed": 0.62}, "barrier_eV": {"r²SCAN": 0.96, "HSE06": 1.3, "DD-PBE0": 1.28, "HISS": 1.84, "HSE06, relaxed": 1.26}, "barrier's_range_across_methods": {"eV": 0.88, "percent_of_their_mean": 67}, "zero-point_change_eV": -0.14, "other_saddles_that_slow_it": [{"over_r²SCAN's_highest_eV": {"r²SCAN": -0.04, "HSE06": -0.18, "DD-PBE0": -0.17, "HISS": -0.35}, "imaginary_wavenumber_cm⁻¹": 36, "zero-point_change_eV": -0.1, "prefactor_THz": {"100 °C": 420.0, "250 °C": 260.0, "400 °C": 210.0}}], "rates": {"100 °C": {"prefactor_THz": 8700.0, "log10_of_the_rate_per_second": {"r²SCAN": 2.2, "HSE06": -1.7, "DD-PBE0": -1.3, "HISS": -8.9, "HSE06, relaxed": -1.1}, "range_in_decades": 11.1, "H's_rate_over_D's": 1.1}, "250 °C": {"prefactor_THz": 4800.0, "log10_of_the_rate_per_second": {"r²SCAN": 5.5, "HSE06": 3.0, "DD-PBE0": 3.2, "HISS": -2.1, "HSE06, relaxed": 3.4}, "range_in_decades": 7.6, "H's_rate_over_D's": 1.1}, "400 °C": {"prefactor_THz": 3700.0, "log10_of_the_rate_per_second": {"r²SCAN": 7.4, "HSE06": 5.6, "DD-PBE0": 5.7, "HISS": 1.8, "HSE06, relaxed": 5.9}, "range_in_decades": 5.6, "H's_rate_over_D's": 1.1}}, "notes": ["Its prefactor is unusually large, as the modes are much softer at the saddle. The harmonic rate may be too high.", "Its rates, and H's over D's (in r²SCAN), count the other saddle given too, while the barrier and the prefactor beside them are those of r²SCAN's highest alone. A height over it is from single points at both saddles, as the search left them, with spin tested only at a narrow gap. Relaxed HSE06 takes HSE06's."]}]}], "note_on_the_runs": "A run of rough relaxations has up to four, with the time of all and the steps of the longest.", "run_times": ["rough r²SCAN relaxations of a search, in our DFT code, 23 runs (154 atoms): 121 to 1,502 s each on 4 vCPUs (AMD EPYC, Intel Xeon).", "rough r²SCAN bands, with their saddles and descents, in our DFT code, 69 runs (154 atoms): 190 to 7,367 s each on 4 vCPUs (AMD EPYC, Intel Xeon).", "r²SCAN saddle search and single point, in our DFT code, 6 runs (154 atoms): 245 to 925 s each on 8 vCPUs (AMD EPYC, Intel Xeon).", "single points in HSE06, DD-PBE0, HISS, with the search for lower states, in our DFT code, 10 runs (154 atoms): 39 to 61 s each on one H100.", "HSE06 saddle search and single point, in our DFT code, 5 runs (154 atoms): 30 to 47 s each on one H100.", "r²SCAN relaxation and single point, in our DFT code, 5 runs (154 atoms): 201 to 602 s each on 8 vCPUs (AMD EPYC, Intel Xeon).", "HSE06 relaxation and single point, in our DFT code, 5 runs (154 atoms): 22 to 28 s each on one H100.", "the whole cell's rough r²SCAN force constants, by finite differences, in our DFT code, 12 runs (154 atoms): 156 to 208 s each on one H100.", "single points in r²SCAN, HSE06, DD-PBE0, HISS, with the search for lower states, in our DFT code, 7 runs (154 atoms): 37 to 56 s each on one H100."]}